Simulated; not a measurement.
{"formula": "Ba2CuAsO", "space_group": "P2_1/m", "property": "phonon spectrum", "method": {"name": "harmonic phonons by finite displacements in r²SCAN+rVV10", "program": "The DFT code for the forces and phonopy 4.13 for the interpolation, with our own scripts for the force constants and sums", "known_error": "In our tests of r²SCAN on insulators without moments, the highest optical frequency at Γ, without any longitudinal shift, was typically 1.3% from the measured one (91 crystals) and the entropy at 298 K 1.2% (62), with nine in ten within about 6 and 4%, but one soft polar mode was 30% too low."}, "notes": ["The force constants are from frozen waves at 8 distinct wavevectors, on a superlattice that is at least 8 Å across.", "The LO–TO splitting is from Born charges and ε∞ found by perturbation theory with r²SCAN.", "The optical frequencies at Γ are without the shift of the longitudinal modes.", "On a superlattice under 10 Å across the displacements may be off by 5% or more, since it has few of the long waves on which they rest.", "The sums over the modes are given whether or not the crystal survives to each temperature, and leave out anharmonicity and thermal expansion.", "An instability between the calculated wavevectors could be missed, as could a weak one to a uniform strain.", "The Debye temperature is that of a Debye spectrum with the same mean frequency, and can lie far from the usual one, which rests on the sound waves.", "The dispersion's lines are in the reciprocal axes of the conventional cell, and run from Γ up to the wave that doubles the primitive cell. A point with * is interpolated, which is least sure for the lowest branches, and can make a real mode imaginary. At ζ = 0 the longitudinal modes have their shift for that direction. On a superlattice under 10 Å across, a low mode with * can be off by half or more, as one was in our test of HfVGe.", "Wavevectors q are in the reciprocal axes of the conventional cell.", "The remaining notes are on the crystal's structure and ground state.", "r²SCAN binds monovalent Cu in oxides too weakly against divalent Cu and the metal, by about 0.1 eV for each Cu atom in our test against measurement. So it makes Cu₂O unstable against CuO and Cu, though the real one is stable.", "r²SCAN+rVV10 puts Cu's and Ag's filled d levels too high, so such a compound's gap is typically 0.6 to 1.1 eV too narrow, and can close."], "values": {"has_imaginary_modes": false, "highest_frequency_cm-1": 450, "optical_frequencies_at_gamma_cm-1": [64, 64, 69, 76, 77, 77, 80, 88, 96, 110, 112, 116, 122, 127, 130, 138, 143, 177, 177, 184, 202, 214, 221, 223, 224, 384, 390], "highest_longitudinal_frequency_at_gamma_cm-1": 450, "frequencies_at_zone_boundary_cm-1": {"q = (0, 0, 1/2)": [37, 42, 43, 47, 67, 70, 73, 76, 80, 89, 93, 94, 95, 114, 119, 125, 130, 133, 146, 152, 177, 179, 192, 195, 217, 219, 239, 258, 390, 396], "q = (1/2, 0, 1/2)": [40, 44, 54, 59, 63, 64, 70, 82, 85, 95, 95, 97, 102, 116, 119, 121, 132, 134, 137, 146, 178, 179, 193, 198, 216, 219, 226, 230, 407, 420], "q = (1/2, 0, 0)": [41, 46, 54, 56, 67, 67, 68, 72, 75, 86, 100, 102, 104, 110, 114, 128, 129, 135, 137, 142, 178, 181, 190, 199, 211, 218, 224, 231, 407, 424], "q = (0, 1/2, 1/2)": [65, 65, 73, 73, 87, 87, 89, 89, 98, 98, 101, 101, 108, 108, 113, 113, 126, 126, 137, 137, 176, 176, 181, 181, 210, 210, 254, 254, 383, 383], "q = (1/2, 1/2, 1/2)": [69, 69, 74, 74, 79, 79, 90, 90, 93, 93, 103, 103, 107, 107, 114, 114, 121, 121, 143, 143, 175, 175, 184, 184, 210, 210, 250, 250, 379, 379], "q = (0, 1/2, 0)": [70, 70, 76, 76, 79, 79, 90, 90, 97, 97, 104, 104, 109, 109, 112, 112, 124, 124, 135, 135, 174, 174, 183, 183, 208, 208, 254, 254, 384, 384], "q = (1/2, 1/2, 0)": [71, 71, 73, 73, 79, 79, 84, 84, 95, 95, 104, 104, 108, 108, 113, 113, 122, 122, 145, 145, 175, 175, 184, 184, 207, 207, 251, 251, 379, 379]}, "dispersion_cm-1": {"(ζ, 0, 0)": {"ζ = 0": [0, 0, 0, 64, 64, 69, 76, 77, 78, 80, 88, 96, 110, 112, 122, 124, 130, 138, 143, 150, 177, 180, 184, 202, 214, 221, 223, 224, 390, 451], "ζ = 1/4*": [25, 26, 46, 61, 66, 69, 72, 72, 77, 82, 87, 100, 110, 113, 120, 125, 130, 135, 143, 145, 177, 181, 187, 201, 212, 221, 223, 228, 395, 440], "ζ = 1/2": [41, 46, 54, 56, 67, 67, 68, 72, 75, 86, 100, 102, 104, 110, 114, 128, 129, 135, 137, 142, 178, 181, 190, 199, 211, 218, 224, 231, 407, 424]}, "(0, ζ, 0)": {"ζ = 0": [0, 0, 0, 64, 64, 69, 76, 77, 77, 80, 88, 110, 111, 112, 116, 122, 127, 130, 138, 143, 177, 177, 202, 214, 214, 223, 224, 254, 384, 390], "ζ = 1/4*": [44, 50, 70, 71, 76, 78, 80, 80, 86, 92, 97, 105, 111, 113, 116, 120, 126, 129, 134, 136, 174, 175, 193, 196, 208, 215, 236, 258, 383, 385], "ζ = 1/2": [70, 70, 76, 76, 79, 79, 90, 90, 97, 97, 104, 104, 109, 109, 112, 112, 124, 124, 135, 135, 174, 174, 183, 183, 208, 208, 254, 254, 384, 384]}, "(0, 0, ζ)": {"ζ = 0": [0, 0, 0, 64, 64, 69, 76, 77, 77, 80, 88, 96, 112, 114, 122, 126, 130, 138, 143, 152, 177, 178, 184, 202, 214, 221, 223, 272, 390, 395], "ζ = 1/4*": [22, 23, 38, 57, 59, 67, 76, 77, 81, 86, 90, 96, 104, 116, 117, 125, 129, 138, 144, 152, 177, 179, 187, 200, 215, 220, 229, 267, 390, 396], "ζ = 1/2": [37, 42, 43, 47, 67, 70, 73, 76, 80, 89, 93, 94, 95, 114, 119, 125, 130, 133, 146, 152, 177, 179, 192, 195, 217, 219, 239, 258, 390, 396]}}, "density_of_states": {"bin_width_cm-1": 25, "percent_of_modes": [0, 3, 14, 19, 19, 11, 5, 7, 9, 4, 2, 0, 0, 0, 0, 6, 1, 0]}, "mean_frequency_cm-1": 145, "mean_frequency_by_element_cm-1": {"Ba": 91, "Cu": 140, "As": 138, "O": 264}, "debye_temperature_of_the_mean_frequency_K": 278, "widest_gap_cm-1": 102, "branch_groups": [{"branches": 20, "range_cm-1": [0, 152], "kinetic_energy_percent": {"Ba": 59, "As": 20, "Cu": 19}}, {"branches": 8, "range_cm-1": [170, 276], "kinetic_energy_percent": {"O": 46, "Cu": 26, "As": 25}}, {"branches": 2, "range_cm-1": [378, 450], "kinetic_energy_percent": {"O": 94}}], "zero_point_energy_meV_per_atom": 26.9, "vibrational_free_energy_meV_per_atom": {"50 K": 26, "100 K": 21, "200 K": -3, "298 K": -37, "600 K": -186, "1000 K": -444}, "vibrational_entropy_J_per_K_mol_atoms": {"50 K": 5.3, "100 K": 15.0, "200 K": 29.1, "298 K": 38.3, "600 K": 55.2, "1000 K": 67.9}, "isochoric_heat_capacity_J_per_K_mol_atoms": {"50 K": 10.0, "100 K": 17.7, "200 K": 22.4, "298 K": 23.7, "600 K": 24.6, "1000 K": 24.8}, "isochoric_specific_heat_at_298_K_J_per_g_K": 0.276, "mean_on_site_force_constant_N_per_m": {"Ba": 76, "Cu": 85, "As": 95, "O": 74}, "rms_displacement_along_one_axis_at_298_K_Å": {"Ba": 0.098, "Cu": 0.101, "As": 0.095, "O": 0.113}, "rms_displacement_along_one_axis_at_0_K_Å": {"Ba": 0.039, "Cu": 0.047, "As": 0.044, "O": 0.069}, "rms_displacement_by_axis_at_298_K_Å": {"Ba": {"a": 0.097, "b": 0.099, "c": 0.098}, "Cu": {"a": 0.101, "b": 0.098, "c": 0.104}, "As": {"a": 0.096, "b": 0.084, "c": 0.105}, "O": {"a": 0.099, "b": 0.111, "c": 0.132}}}, "structure": {"cell": {"a": 6.924, "b": 4.188, "c": 8.777, "beta": 108.09}, "sites": [["Ba", "2e", 0.2025, 0.25, 0.3844], ["Ba", "2e", 0.2222, 0.25, 0.9682], ["Cu", "2e", 0.5271, 0.25, 0.7507], ["As", "2e", 0.6591, 0.25, 0.2978], ["O", "2e", 0.8324, 0.25, 0.8355]], "relaxed_in": "r²SCAN+rVV10", "starting_structure": "a calculated one from the Alexandria database"}, "ground_state": {"method": "r²SCAN+rVV10", "program": "dft", "energy_above_hull_meV_per_atom": 62, "magnetic_order": "none"}, "notes_on_the_results": {"notes": ["The zone's boundary is listed only where a wave doubles the cell. The softest mode there has 61% of its kinetic energy on Ba, 17% on As and 17% on Cu, and moves the atoms mostly along a. Ba moves furthest."]}, "run_times": {"this_property": ["r²SCAN+rVV10 single point, 83 runs: from 8 s (10 atoms, 288 k-points) to 98 s (20 atoms, 144 k-points) on 16 vCPUs, summing to 63 min.", "r²SCAN DFPT permittivity and Born charges with their ground state (10 atoms, 144 k-points, further k-points of its own for the field's response): 68 s on 16 vCPUs (AMD EPYC).", "phonopy, phonon spectrum and thermal properties from given force constants (10 atoms): 3 s on 4 vCPUs (Intel Xeon).", "phonopy, phonon density of states from given force constants (10 atoms): 2 s on 4 vCPUs (Intel Xeon).", "phonopy, phonon dispersion from given force constants (10 atoms): 2 s on 4 vCPUs (Intel Xeon).", "Together these used 17 vCPU-hours."]}}